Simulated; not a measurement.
{"formula": "K3NiO2", "space_group": "P4_12_12", "property": "orbital make-up of the electronic states", "method": {"name": "r²SCAN, with Löwdin's projections of the states", "program": "our DFT code", "known_error": "In our tests on 61 crystals, our DFT code and VASP agreed within 0.05 eV on a centre and 1 point on a share nine times in ten, but another choice of orbitals often changes a share by 10 to 60% of itself, and typically moves a centre by 0.1 eV, or by 0.3 for an early metal's d and 0.7 for a metal's p."}, "notes": ["Our DFT code projects the states on free atoms' orbitals, made orthogonal by Löwdin's method, and our own script averages over energy, so counts and shares are approximate.", "A shell's centre is the mean energy of the middle 80% of its filled states, over all its element's atoms, and its marks are the means around their 10% and 90% points. Its count includes its share of the bonds, so a formally empty shell has one too.", "What a shell has below the lowest energy that is counted, as in the 2s bands of N, O and F, is left out, so its count can be short.", "Energies are from the valence-band top, and states are counted down to −12 eV, or −17 for K 3p. A shell may have gaps between its marks, so its centre is a mean and needn't be a level. Weight in a distant band can pull a mark far out, and the centre too.", "The shares of the highest filled and the lowest empty state are means over any states that are degenerate with them. Those within 0.3 eV can differ, since a flatter band nearby can outweigh that state.", "The rest of the states lies in shells that aren't named, such as most elements' outer s, or in no orbital, as between the atoms. Most metals' empty p shells aren't projected on, so their neighbours' counts and shares take in part of that weight.", "The remaining notes are on the crystal's structure and ground state.", "r²SCAN can choose the wrong magnetic order, or give one to a crystal that really has none."], "caution": "The crystal's structure or ground state is in some doubt; see the notes after the results.", "values": {"filled_shells": {"K 3p": {"electrons_per_atom": 5.9, "centre_eV": -14.99, "lower_mark_eV": -15.6, "upper_mark_eV": -14.7}, "Ni 3d": {"electrons_per_atom": 8.5, "centre_eV": -1.9, "lower_mark_eV": -4.7, "upper_mark_eV": -0.4}, "O 2p": {"electrons_per_atom": 5.2, "centre_eV": -3.47, "lower_mark_eV": -5.1, "upper_mark_eV": -1.8}}, "shares_within_0.3_eV_of_the_valence_band_top_percent": {"Ni 3d": 67, "O 2p": 29, "the rest": 3}, "shares_within_0.3_eV_of_the_conduction_band_bottom_percent": {"Ni 3d": 75, "O 2p": 20, "the rest": 5}, "shares_of_the_highest_filled_state_percent": {"Ni 3d": 66, "O 2p": 32, "the rest": 2}, "shares_of_the_lowest_empty_state_percent": {"Ni 3d": 74, "O 2p": 17, "the rest": 9}, "other_spins_edge_below_the_valence_band_top_eV": 0.5, "other_spins_edge_above_the_conduction_band_bottom_eV": 0.54, "top_and_bottom_have_opposite_spins": false}, "structure": {"cell": {"a": 6.022, "c": 13.744}, "sites": [["K", "4a", 0.0568, 0.0568, 0], ["K", "8b", 0.0232, 0.4771, 0.6247], ["Ni", "4a", 0.5041, 0.5041, 0], ["O", "8b", 0.1987, 0.2116, 0.2382]], "relaxed_in": "r²SCAN", "starting_structure": "a measured one from the Crystallography Open Database"}, "ground_state": {"method": "r²SCAN", "program": "our DFT code", "energy_above_hull_meV_per_atom": 0, "magnetic_order": "ferromagnetic", "kind_of_order_is_decided_in_this_method": false}, "notes_on_the_results": {"notes": ["The highest energy at which K 3p holds most of the states is −14.55 eV, and the next band begins 9.05 eV above that.", "The remaining notes are on the crystal's structure and ground state.", "The magnetic order is undecided, since the lowest states are too close to rank with confidence.", "The gap depends on the order: in r²SCAN and on the same k-points, another state, with opposed spins and no net moment, has a gap that is 0.08 eV wider.", "Without a U, the gap in r²SCAN of a compound with moments on an open d shell can be several times too narrow."]}, "run_times": {"this_property": ["Our DFT code, r²SCAN single point with density of states (24 atoms, 75 k-points, 324-point k-mesh for the density of states, spin-polarised): 1.8 min on 16 vCPUs (AMD EPYC)."]}}